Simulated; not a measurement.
{"formula": "LaPdBi", "space_group": "F-43m", "property": "effective masses", "method": {"name": "r²SCAN+rVV10 without spin–orbit coupling or phonons, as the bare bands' conductivity masses, averaged over each edge's carriers at 300 K", "program": "The DFT code and BoltzTraP2 26.3.1", "known_error": "Without spin–orbit coupling, masses in compounds of Tl, Pb, Bi, Po or At can be far off, and in our tests on two lead chalcogenides were about four times the measured ones or more."}, "notes": ["The distance to the next band is the least at one k-point, among the states within 0.1 eV of the edge.", "Spin–orbit coupling on its heavy atoms can change the masses markedly.", "Spin–orbit coupling splits a degenerate valence top, and in our tests on nine cubic crystals made the holes' density-of-states mass 1.8 times lighter.", "Coordinates of k are in the reciprocal axes of the conventional cell.", "The remaining notes are on the crystal's structure and ground state.", "The ground state's two gaps alone don't show whether spin–orbit coupling has inverted the bands.", "Without spin–orbit coupling, the gap in r²SCAN+rVV10 of a compound of Pb, Bi or Po can be far wider than the real one, as it is in PbTe and Bi₂Te₃.", "With spin–orbit coupling a gap in r²SCAN+rVV10 is usually too narrow, unless the bands are inverted, so it needn't be nearer the real one than the gap without."], "caution": "Some of these results are doubtful; see the notes after them.", "structure": {"cell": {"a": 6.888}, "sites": [["La", "4a", 0, 0, 0], ["Pd", "4c", 0.25, 0.25, 0.25], ["Bi", "4b", 0.5, 0.5, 0.5]], "relaxed_in": "r²SCAN+rVV10", "starting_structure": "a calculated one from the Materials Project"}, "values": {"electron_mass_mₑ": 0.49, "electron_density_of_states_mass_mₑ": 2.5, "effective_density_of_conduction_states_at_300_K_per_cm3": 1e+20, "conduction_bottom_at": "near k = (0.75, 0, 0)", "distance_to_the_next_conduction_band_eV": 1.58, "hole_mass_mₑ": 0.24, "hole_density_of_states_mass_mₑ": 0.6, "effective_density_of_valence_states_at_300_K_per_cm3": 1.2e+19, "valence_top_at": "Γ", "distance_to_the_next_valence_band_eV": 0.0}, "ground_state": {"method": "r²SCAN+rVV10", "program": "dft", "energy_above_hull_meV_per_atom": 0, "magnetic_order": "none"}, "notes_on_the_results": {"notes": ["Three bands meet at the valence top.", "Spin–orbit coupling may invert these bands, which would make these masses false."]}, "run_times": {"this_property": ["r²SCAN+rVV10 single point with band energies, 7 runs (3 atoms, 7×7×7 k-mesh): from 6 s (bands at 1 k-point) to 13 s (bands at 320 k-points) on 4 vCPUs (AMD EPYC), summing to 64 s.", "BoltzTraP2, band interpolation and Boltzmann transport (3 atoms, 4 bands, 538 irreducible k-points): 34 s on 4 vCPUs (AMD EPYC).", "Together these used 6.5 vCPU-minutes."]}}